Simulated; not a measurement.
{"formula": "RbMg4Mn6O15", "space_group": "Im-3m", "property": "Bader charges", "method": {"name": "r²SCAN+U (U = 1.7 eV on Mn), with Bader's analysis of the density", "program": "our DFT code", "known_error": "In our tests on over 100 crystals, our DFT code's and VASP's mean charges of an element differed by 0.01 e in the median, and by about 0.3 e at most, in perchlorates, where our DFT code's match a calculation with all the electrons."}, "notes": ["Sites are numbered by element in the order of the structure's list, and are given only where an element's atoms differ by 0.05 e or more.", "A Bader charge is not an oxidation state: in a salt it's usually smaller, and in an alloy it also counts how the atoms share the space.", "Our own script averages the atoms' charges, and gives any maximum of the density on a bond between two like atoms of a non-metal or metalloid to those atoms.", "Electrons between the atoms, as in an electride, count as an atom's unless the density has a maximum there.", "The remaining notes are on the crystal's structure and ground state.", "r²SCAN+U can choose the wrong magnetic order, or give one to a crystal that really has none."], "caution": "The crystal's structure or ground state is in some doubt; see the notes after the results.", "values": {"mean_charges_e": {"Rb": 0.89, "Mg": 1.76, "Mn": 1.89, "O": -1.28}, "charges_of_unlike_sites_e": {"O1": -1.17, "O2": -1.31}, "mean_basin_volumes_Å3": {"Rb": 24.8, "Mg": 4.6, "Mn": 7.1, "O": 13.3}}, "structure": {"cell": {"a": 8.29}, "sites": [["Rb", "2a", 0, 0, 0], ["Mg", "8c", 0.25, 0.25, 0.25], ["Mn", "12d", 0.25, 0, 0.5], ["O", "6b", 0, 0.5, 0.5], ["O", "24h", 0, 0.2697, 0.2697]], "relaxed_in": "r²SCAN+U (U = 1.7 eV on Mn)", "starting_structure": "a calculated one from the Materials Cloud three-dimensional crystals database, as copied in the data set Massive Atomic Diversity"}, "ground_state": {"method": "r²SCAN+U", "program": "our DFT code", "energy_above_hull_meV_per_atom": 0, "magnetic_order": "ferromagnetic"}, "notes_on_the_results": {"notes": ["The remaining notes are on the crystal's structure and ground state.", "The crystal comes out as a metal with its U, which suits insulators: a U favours moments, and an order of charges or orbitals that would open a gap can be missed."]}, "run_times": {"this_property": ["Our DFT code, r²SCAN+U single point with Bader charges (26 atoms, 6×6×6 k-mesh, spin-polarised): 32 s on 16 vCPUs (AMD EPYC)."]}}